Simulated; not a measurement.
{"formula": "Sb2Te2Se", "space_group": "R-3m", "property": "sound speeds, the Debye temperature, and rough estimates of the thermal conductivity", "method": {"name": "Christoffel's equation for sound, starting from the crystal as relaxed in revPBE+D3", "program": "dft", "run_in": "revPBE+D3", "by_quantity": ["Debye temperature, longitudinal speed of sound, transverse speed of sound: revPBE+D3, from the elastic constants"], "in_general": "The elastic constants, from strained cells in the ground state's own method, give the speeds and the Debye temperature. Cahill's model gives the conductivity of a glass, and Slack's formula a rough one for the crystal, with no scattering calculated and the anharmonicity guessed from Poisson's ratio. In our test on 51 measured crystals, with r²SCAN's elastic constants, Slack's was typically off by a factor of 2.6, either way. The ground state's own program gives the stresses. Our own scripts fit the elastic constants to them, and apply the published formulas."}, "values": {"longitudinal_sound_speed_of_a_polycrystal_in_km/s": 3.54, "shear_sound_speed_of_a_polycrystal_in_km/s": 2.09, "Debye_mean_of_the_sound_speeds_in_km/s": 2.22, "highest_sound_speed_in_any_direction_in_km/s": 4.33, "lowest_sound_speed_in_any_direction_in_km/s": 1.59, "acoustic_impedance_of_a_polycrystal_in_MRayl": 23.5, "Debye_temperature_from_the_elastic_constants_in_K": 215, "least_lattice_thermal_conductivity_at_300_K_by_Cahill's_model_in_W/(m_K)": 0.44, "lattice_thermal_conductivity_at_300_K_by_Slack's_formula_in_W/(m_K)": 6.5}, "structure": {"cell": {"a": 4.155, "c": 29.018}, "sites": [["Sb", "6c", 0, 0, 0.394], ["Te", "6c", 0, 0, 0.2124], ["Se", "3a", 0, 0, 0]], "relaxed_in": "revPBE+D3", "starting_structure": "a measured one from the Crystallography Open Database"}, "notes_on_the_results": {"notes": ["Sound, from the elastic constants by the DFT code's revPBE+D3: in a polycrystal 3.54 km/s lengthwise and 2.09 in shear, from a bulk modulus of 44.2 GPa, a shear modulus of 29.0 GPa and a density of 6.63 g/cm³. Its acoustic impedance is 23.5 MRayl.", "The three waves' speeds in km/s are 3.74, 2.99 and 1.59 along a; 2.96, 2.46 and 2.46 along c. Over all directions they range from 1.59 to 4.33.", "Debye temperature: 215 K, from a mean speed of 2.22 km/s, which is over the single crystal's directions and weights the slowest waves most.", "Cahill's model gives 0.44 W/(m K) at 300 K for the conductivity that its lattice would have as a glass, which is roughly the least that it could have.", "Slack's formula gives 6.5 W/(m K) at 300 K, for 5 atoms in the primitive cell and a Grüneisen parameter of 1.41, which is only guessed from Poisson's ratio, 0.23. No scattering of phonons was calculated."]}, "run_times": {"this_calculation": ["revPBE+D3 relaxation in a fixed cell for the elastic constants, 5 runs (5 atoms, 16×16×16 k-mesh): from 15 s (3 steps) to 2.3 min (4 steps) on 16 vCPUs, summing to 6.8 min.", "revPBE+D3 single point for the elastic constants (5 atoms, 16×16×16 k-mesh): 5 s on 16 vCPUs (AMD EPYC).", "Together these used 1.8 vCPU-hours."]}}